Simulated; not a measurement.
{"title": "Diffusion of Ca through Ag, by vacancies", "series": ["Ca in elemental metals, on the host's site", "Guests in Ag, on the host's site"], "method": "Plane-wave PAW DFT in our DFT code, in a neutral periodic cell of the ideal crystal, of fixed size, at 0 K, with no zero-point energy or spin–orbit coupling. The learned potential PET-MAD-S 1.6 proposed starting structures, and gives none of the values. r²SCAN relaxed them with quicker settings: a 2×2×2 k-mesh, a smearing of 0.2 eV, coarser grids, larger cores for a host's late metals, and plane waves that fade out around 390 eV. r²SCAN's energies are single points at those structures, on a 6×6×6 mesh (interpolated from a coarser one) with that cutoff at 450 eV and a search for lower electronic and magnetic states, and are extrapolated from a smearing of 0.1 eV to none. PBEsol, RPBE and optB86b-vdW gave single points on the coarse mesh, with spin only where r²SCAN has moments and with those structures stretched to each one's own lattice, and take r²SCAN's correction for the mesh.", "search": "The potential found 4 forms and tried 26 paths between them. r²SCAN then made 6 relaxations, screened the saddles that could matter by single points, and made 4 climbing-image elastic bands, from bent starts. No saddle's vibrations were calculated. The search allows one vacancy, within 5.3 Å of the guest, and at most one host atom on a wrong site, so it leaves out clusters of vacancies. This is diffusion through the perfect lattice, while in a real film grain boundaries are often much faster.", "definitions": "The migration barrier is the highest saddle of the lowest path found on which the guest can travel without end, over the defect's lowest form. The pair has to travel as a whole, so the vacancy must also get round the guest, or leave it and come back. A binding energy is positive where the two attract. The activation energies are the highest saddle over the lone guest on its site, with and without the cost of making the vacancy, and hold at low temperature while few guests are paired. But where a vacancy costs less than the binding energy, most guests on these sites are paired in equilibrium, so the one with equilibrium vacancies counts from the pair, and equals the migration barrier. Clusters aren't allowed for. A guest that prefers another sort of site has to pay that difference too. A removed host atom joins the host. A relaxation volume is by how much the defect would swell a free crystal, and directions are on the conventional cell's three axes.", "known_errors": "Against measurements, the main method's activation energies were 7% off on average (0.23 eV, and at worst 32% too low, for Pt in Pt) for self-diffusion in 9 metals, and 6% off on average (0.22 eV, and at worst 17% too high, for Al in Zr) for 14 solutes in Ni, W, Ti and Zr. Differences between guests in one host were off by 0.28 eV, which is 74% of their mean size, and 10 of the 11 over 0.3 eV had the right sign. That misses our mark for the differences. The barrier wasn't checked apart from the other terms. In tests, a final mesh 1.6 times as dense moved 9 barriers by 0.01 eV on average (0.4% of their size, and 0.03 eV at most), and 21 vacancies' formation energies by 0.03 eV on average (1.4% of their size, and 0.13 eV at most). Cells of twice the size moved 14 barriers by 0.09 eV on average (3.0% of their size, and 0.39 eV at most), and 12 vacancies' formation energies by 0.07 eV on average (2.3% of their size, and 0.29 eV at most). VASP in our DFT code's place moved 7 barriers by 0.01 eV on average (0.3% of their size, and 0.02 eV at most), and 4 vacancies' formation energies by 0.01 eV on average (0.3% of their size, and 0.02 eV at most). The search can miss a lower path or form. Of 53 routes that a test searched again, twice as hard and with other potentials, 4 ended with a saddle or a resting form over 0.1 eV lower, and 2 with one that much higher, by up to 23% of the barrier. Binding energies are less sure in proportion. The denser mesh moved 7 of them by 0.03 eV on average (9% of their size, and 0.06 eV at most), and the larger cells moved 10 by 0.04 eV (10%, and 0.14 eV at most).", "host": {"name": "Ag", "structure": "face-centred cubic", "space_group": "Fm-3m (225)", "r²SCAN lattice constants, Å": [4.105, 4.105, 4.105], "r²SCAN bulk modulus, GPa": 104, "supercell": "108 sites, at least 12.31 Å from their images"}, "values": {"migration barrier, eV": {"r²SCAN": 0.56, "PBEsol": 0.66, "RPBE": 0.48, "optB86b-vdW": 0.59}, "vacancy's formation energy, eV": {"r²SCAN": 0.84, "PBEsol": 0.99, "RPBE": 0.64, "optB86b-vdW": 0.95}, "activation energy with equilibrium vacancies, eV": {"r²SCAN": 1.22, "PBEsol": 1.48, "RPBE": 0.96, "optB86b-vdW": 1.39}, "binding energy of the lowest pair, eV": {"r²SCAN": 0.19, "PBEsol": 0.17, "RPBE": 0.15, "optB86b-vdW": 0.15}, "activation energy at a fixed concentration of vacancies, eV": {"r²SCAN": 0.38, "PBEsol": 0.49, "RPBE": 0.33, "optB86b-vdW": 0.44}, "r²SCAN binding energy of a pair 5.03 Å apart, partly with the quicker settings, eV": 0.03, "the path's highest hop that moves the guest": {"in which": "the guest moves 2.15 Å", "its top over the lowest pair, eV": {"r²SCAN": 0.19, "PBEsol": 0.23, "RPBE": 0.19, "optB86b-vdW": 0.23}}, "directions": "That barrier is for travel in all three dimensions.", "agreement": "r²SCAN, PBEsol, RPBE and optB86b-vdW put the migration barrier from 0.48 to 0.66 eV, a spread of 32% of r²SCAN's value."}, "rates": {"about": "Each is log₁₀ of a rate in s⁻¹, as ν exp(−E/kT) with that functional's energy. ν is 1.8 THz, the frequency in a sine-shaped well of the limiting hop's r²SCAN height, length and mass. That leaves out the entropy and the number of equivalent hops, which can add two or more decades, and an error of 0.1 eV is 0.75 decades at 400 °C.", "one pair's passages over the highest saddle": {"100 °C": {"r²SCAN": 4.7, "PBEsol": 3.4, "RPBE": 5.8, "optB86b-vdW": 4.3}, "400 °C": {"r²SCAN": 8.0, "PBEsol": 7.3, "RPBE": 8.7, "optB86b-vdW": 7.8}, "800 °C": {"r²SCAN": 9.6, "PBEsol": 9.2, "RPBE": 10.0, "optB86b-vdW": 9.5}}, "one guest atom's, with equilibrium vacancies": {"100 °C": {"r²SCAN": -4.2, "PBEsol": -7.8, "RPBE": -0.7, "optB86b-vdW": -6.5}, "400 °C": {"r²SCAN": 3.1, "PBEsol": 1.1, "RPBE": 5.0, "optB86b-vdW": 1.9}, "800 °C": {"r²SCAN": 6.5, "PBEsol": 5.3, "RPBE": 7.7, "optB86b-vdW": 5.7}}}, "the lowest form, in r²SCAN": {"form": "The guest is on a site of Ag, 0.38 Å from its centre. Empty site: Ag (2.5 Å from the guest).", "guest's nearest atoms' distances, Å": {"Ag": [2.91, 2.91, 2.91, 2.91, 2.99, 2.99, 3.12, 3.12, 3.12, 3.12, 3.23, 3.75, 3.75]}, "guest's Bader charge, e": 1.38, "guest's Bader volume, Å³": 13.2, "guest's moment, μB": 0.0, "relaxation volume, Å³": 4.7, "atoms around the guest (x y z from it, Å)": "Ag 0.29 -1.87 2.21; Ag 0.29 -1.87 -2.21; Ag -1.87 0.29 2.21; Ag -1.87 0.29 -2.21; Ag 2.36 -1.83 0.00; Ag -1.83 2.36 0.00; Ag 2.32 0.24 2.07; Ag 0.24 2.32 2.07; Ag 2.32 0.24 -2.07; Ag 0.24 2.32 -2.07; Ag 2.29 2.29 0.00"}, "the highest saddle, in r²SCAN": {"on a hop in which": "an atom of Ag moves 2.76 Å", "that atom's nearest atoms' distances, Å": {"Ag": [2.68, 2.69, 2.69, 2.7, 3.08, 3.16, 3.18, 3.19]}, "guest's nearest atoms' distances, Å": {"Ag": [2.9, 2.91, 2.92, 2.93, 2.99, 3.0, 3.09, 3.1, 3.11, 3.11, 3.19, 3.49]}, "guest's Bader charge, e": 1.37, "guest's Bader volume, Å³": 13.0, "guest's moment, μB": 0.0, "relaxation volume, Å³": 7.8, "atoms around the guest (x y z from it, Å)": "Ag -2.15 0.19 -1.94; Ag 2.20 -1.89 0.25; Ag 2.19 0.26 -1.92; Ag -2.22 -1.86 0.42; Ag 0.03 -1.84 2.36; Ag 0.00 2.33 -1.89; Ag -2.05 2.30 0.17; Ag 2.09 0.24 2.27; Ag 2.08 2.31 0.18; Ag -2.07 0.27 2.31; Ag 0.02 2.29 2.23; Ag -1.06 -2.77 -1.83"}, "path": {"about": "Energies here are r²SCAN's with the quicker settings, over form A, which is the lowest with the final ones. These hops can be repeated without end, and each round advances the guest by 1.45 Å along [0 1 1] on average.", "forms": {"A": {"energy, eV": 0.0, "form": "The guest is on a site of Ag, 0.38 Å from its centre. Empty site: Ag (2.5 Å from the guest)."}, "B": {"energy, eV": 0.16, "form": "The guest is on a site of Ag, 0.02 Å from its centre. Empty site: Ag (5.0 Å from the guest)."}}, "hops": [{"from": "A", "to": "B", "in which": "an atom of Ag moves 2.76 Å", "top, eV": 0.53}, {"from": "B", "to": "A", "in which": "an atom of Ag moves 2.76 Å", "top, eV": 0.53}, {"from": "A", "to": "A", "in which": "the guest moves 2.15 Å", "top, eV": 0.2}]}, "run_times": ["r²SCAN relaxation of the perfect supercell, in our DFT code (108 atoms): 87 s on 16 vCPUs (AMD EPYC).", "r²SCAN single points at the full cutoff, on the fine mesh with a search for lower electronic states, and on the coarse mesh, in our DFT code, 7 runs (107 to 108 atoms): 39 to 46 s each on one H100.", "single points in PBEsol, RPBE, optB86b-vdW, in our DFT code, 4 runs (107 to 108 atoms): 11 to 31 s each on one H100.", "relaxations of a reference crystal or molecule in each functional, in our DFT code, 4 runs (1 to 4 atoms): 12 to 19 s each on 8 vCPUs (AMD EPYC, Intel Xeon, Intel Xeon 6975P-C).", "a search for forms and paths with the learned potential PET-MAD-S 1.6, which only proposes structures (107 atoms): 393 s on 8 vCPUs (AMD EPYC).", "a stretch of the search for the lowest path, which is many r²SCAN relaxations and elastic bands, in our DFT code (107 atoms): 93 s on one H100.", "a search for single sites' forms with the learned potential PET-MAD-S 1.6, which only proposes structures, 2 runs (107 to 108 atoms): 79 to 145 s each on 4 vCPUs (AMD EPYC, Intel Xeon).", "r²SCAN relaxations of one site, in our DFT code, 2 runs (107 to 108 atoms): 76 to 134 s each on 8 vCPUs (AMD EPYC, AMD EPYC 9755)."]}